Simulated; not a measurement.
{"step": "O–H → H on another O, sought towards the channel's middle, in a cell of charge +1", "site": "one of the stack's own O atoms", "place": "3.5 Å into the amorphous Al₂O₃ from interface 2, ZnO(11-20) over amorphous Al₂O₃", "stack": "amorphous Al₂O₃ on ZnO(11-20)", "series": ["a proton's hop in amorphous Al₂O₃, towards the channel's middle, in a stack of amorphous Al₂O₃ on ZnO(11-20), by its depth at interface 2, ZnO(11-20) over amorphous Al₂O₃"], "model": "The clean cell has 253 atoms and is 11.2 × 10.4 Å in the plane. It repeats 13 Å of ZnO and 12 Å of amorphous Al₂O₃, with no vacuum. The periodic stack has 13 Å of ZnO(11-20), at its own lattice, and 12 Å of amorphous Al₂O₃, with two abrupt interfaces and no hydrogen. The glass was melted and quenched between the crystal's faces, with springs to keep the crystal whole, on the learned potential NEP89, and then annealed on the learned potential PET-MAD, while a restraint kept the layers from polarising along the normal. This one was chosen from 8 that r²SCAN relaxed, by their energies, gaps, built-in fields and odd coordinations. r²SCAN aged it by keeping whichever of 210 local disturbances lowered it without ordering the glass further, and relaxed its atoms and its period. One that lowered it by 0.3 eV, at rough settings, wasn't kept. It is one model of many possible local structures. The disorder of so small a cell leaves a built-in field of about 0.7 V/nm in the film, in HSE06, which shifts its levels with depth.", "method": "Plane-wave PAW DFT in our DFT code, with waves that fade out about a cutoff of 510 eV and end at 561, the one k-point (¼, ¼, ¼) and 0.01 eV of Gaussian smearing. A model of springs sketched routes for this step, with its possible partners and the sides from which they meet. PET-MAD and another learned potential followed those, and proposed 2 routes. The meta-GGA r²SCAN took a single point at each one's top, and relaxed the ends of each, with all atoms free in a fixed lattice. It ran a climbing-image nudged elastic band of five inner images on 1 of them. The screened hybrid HSE06 then relaxed that route's ends and band again. The values in the double range-separated hybrid HISS are single points on HSE06's structures. A charge's periodic images are removed by this study's own solution of Komsa and Pasquarello's model for layered dielectrics. A band edge is the bulk's in the same functional, lined up by the potential in its layer. Every functional's start, top and end were solved with a search for lower electronic states. This is one step at one site of one model, and another mechanism can be lower. The energies have no vibrations, tunnelling or temperature.", "known_errors": "Against 10 measured activation energies of H₂'s reaction with dangling bonds and of the H's loss, with zero-point terms, HSE06 was 0.35 eV off on average (16% of their size). That missed our marks, but beat predicting no change between like cases. The others' mean misses were: HISS 0.36 eV (17%), r²SCAN 0.39 eV (18%). At the Si and Ge of a channel, its barriers counted from H₂ in the gas were on average 0.33 eV too low (21%), and its energies to free an H atom 0.48 eV too high (18%). Some of the measured barriers count from H₂ dissolved in the oxide, which could move that first error by 0.1 eV (6%) either way. Those are all in Si, SiGe, SiC or SiO₂, and no other material's, passivant's or step's energy was checked. In 162 cases drawn at random, a wider search from another seed found a top over 0.1 eV lower in r²SCAN for 11, by up to 1.05 eV (65% of its barrier). In 124 cases, VASP's r²SCAN barrier on the same structures differed by 0.01 eV on average (0.9%).", "notes": ["In HSE06 and r²SCAN the step between the relaxed ends differs from its name, as O126–H254 also forms.", "The two paths differ in whether Al162–O183 changes, so some of the functionals' spread may come from that."], "conventions": "The reaction energy is the end's less the start's. Each is this route's own local minimum, with the reactants or the products side by side, and their lowest form can lie well under it. Atoms keep their numbers in the clean stack, but for added ones and the site's own H, which follow those, and z runs across the layers. Each near atom is given in one periodic image, so a bond may cross the cell's edge. An IAO charge is an atom's charge in our DFT code's intrinsic atomic orbitals. This thin cell's gap is wider than the bulk's, so it can hold a carrier on atoms that it would leave in a thick layer.", "bonds_in_HSE06": {"broken": ["Zn3–O126", "O117–H254", "Al147–O216", "Al147–O231"], "formed": ["O117–Al147", "O126–H254", "O231–H254"]}, "barrier_eV": {"HSE06": 0.3, "HISS": 0.4, "r²SCAN": 0.29}, "reverse_barrier_eV": {"HSE06": 0.91, "HISS": 1.2, "r²SCAN": 0.86}, "reaction_energy_eV": {"HSE06": -0.6, "HISS": -0.79, "r²SCAN": -0.57}, "agreement_of_the_functionals": {"spread_of_the_barrier": "0.11 eV, or 37% of HSE06's barrier", "all_give_the_reaction_energy_one_sign": true}, "paths": {"HSE06": {"distance_along_it_angstrom": [0.0, 0.76, 1.28, 1.83, 2.44, 3.02, 3.58], "uncorrected_energy_eV": [0.0, 0.31, 0.22, 0.06, -0.18, -0.53, -0.62], "lengths_angstrom": {"Zn3–O126": [2.08, 2.06, 2.08, 2.17, 2.42, 2.75, 2.94], "O117–Al147": [2.6, 2.45, 2.12, 1.87, 1.81, 1.78, 1.77], "O117–H254": [0.98, 1.28, 1.66, 1.89, 2.3, 2.71, 2.9], "O126–H254": [2.66, 2.49, 2.37, 2.23, 1.8, 1.38, 1.28], "Al147–O216": [1.86, 1.9, 2.11, 2.6, 2.89, 3.03, 3.15], "Al147–O231": [2.29, 2.44, 2.48, 2.6, 2.75, 2.82, 2.86], "O231–H254": [1.82, 1.17, 1.0, 0.97, 0.97, 1.03, 1.07]}}, "r²SCAN": {"distance_along_it_angstrom": [0.0, 0.44, 0.88, 1.54, 2.23, 3.01, 3.67], "uncorrected_energy_eV": [0.0, 0.05, 0.29, 0.18, -0.02, -0.44, -0.58], "lengths_angstrom": {"Zn3–O126": [2.06, 2.06, 2.05, 2.09, 2.26, 2.66, 2.92], "O117–Al147": [2.57, 2.54, 2.42, 2.03, 1.83, 1.79, 1.77], "O117–H254": [0.98, 1.01, 1.29, 1.73, 2.09, 2.65, 2.91], "O126–H254": [2.72, 2.59, 2.5, 2.33, 2.05, 1.43, 1.29], "Al147–O216": [1.87, 1.86, 1.9, 2.21, 2.75, 2.96, 3.12], "Al147–O231": [2.21, 2.38, 2.4, 2.5, 2.68, 2.81, 2.86], "Al162–O183": [2.28, 2.25, 2.21, 2.35, 2.58, 2.73, 2.85], "O231–H254": [1.84, 1.66, 1.18, 0.99, 0.97, 1.02, 1.07]}}}, "hydrogen's_vibrations_in_r²SCAN": {"moving_atoms_with_all_others_held": ["H254"], "harmonic_modes_per_cm": {"start": [780, 1070, 3254], "top": ["433i", 1347, 1453], "end": [1098, 1453, 1807]}, "zero_point_energy_to_add_eV": {"barrier": {"H": -0.143, "D": -0.101}, "reverse_barrier": {"H": -0.097, "D": -0.068}, "reaction_energy": {"H": -0.046, "D": -0.033}}}, "rates": {"about": "Estimates as (kT/h) exp(−barrier/kT), with any zero-point term above, and with no entropy or tunnelling. They are for atoms that already lie as at that end, so the supply of a reactant isn't in them. A barrier under 0.15 eV has none, nor has a path with no top between its ends, or an end that is held or that lies over a dip. The isotope ratio is from the harmonic partition functions of the modes above. An error of 0.1 eV is a factor of 18 at 125 °C, and of 6 at 400 °C.", "forward at 125 °C": {"log10_per_second": {"HSE06": 10.9, "HISS": 9.7}, "spread_in_decades": 1.2, "rate_over_that_with_D_for_every_moving_H": 3.7}, "forward at 400 °C": {"log10_per_second": {"HSE06": 12.0, "HISS": 11.2}, "spread_in_decades": 0.8, "rate_over_that_with_D_for_every_moving_H": 2.3}, "reverse at 125 °C": {"log10_per_second": {"HSE06": 2.6, "HISS": -1.0, "r²SCAN": 3.3}, "spread_in_decades": 4.3, "rate_over_that_with_D_for_every_moving_H": 2.3}, "reverse at 400 °C": {"log10_per_second": {"HSE06": 7.1, "HISS": 4.9, "r²SCAN": 7.4}, "spread_in_decades": 2.5, "rate_over_that_with_D_for_every_moving_H": 1.8}}, "electrons_in_HSE06": {"gap of ZnO, eV": 2.52, "start": {"iao_charges": {"H254": 0.39, "O117": -0.75, "O231": -0.99}}, "top": {"iao_charges": {"H254": 0.37, "O117": -0.84, "O231": -0.9}}, "end": {"iao_charges": {"H254": 0.36, "O117": -0.9, "O231": -0.91}}}, "ends_in_HSE06": {"start": [{"atom": "H254", "bonds_angstrom": {"O117": 0.982}}, {"atom": "O117", "bonds_angstrom": {"H254": 0.982, "Al156": 1.823, "Al171": 1.867}, "bond_angles_degrees": [104.5, 111.7, 122.5]}, {"atom": "O231", "bonds_angstrom": {"Al162": 1.775, "Zn6": 2.028, "Al153": 2.059, "Al147": 2.289}, "bond_angles_degrees": [77.2, 89.8, 97.5, 98.7, 110.5, 162.0]}], "end": [{"atom": "H254", "bonds_angstrom": {"O231": 1.067, "O126": 1.283}, "bond_angles_degrees": [168.9]}, {"atom": "O117", "bonds_angstrom": {"Al156": 1.765, "Al147": 1.766, "Al171": 1.797}, "bond_angles_degrees": [112.5, 120.3, 126.2]}, {"atom": "O231", "bonds_angstrom": {"H254": 1.067, "Al162": 1.741, "Zn6": 2.031, "Al153": 2.06}, "bond_angles_degrees": [90.3, 93.5, 100.1, 118.3, 125.8, 129.3]}]}, "near_atoms_in_HSE06_angstrom": {"start": {"H254": [-0.02, -0.06, -0.5], "O231": [0.18, 0.14, 1.3], "O117": [-0.52, 0.08, -1.33], "Al147": [-2.01, -0.26, 0.77], "Al156": [-0.33, 1.86, -1.69], "O190": [-1.76, 1.56, 0.54], "Al162": [1.94, -0.05, 1.48], "O126": [-1.41, -1.91, 0.81], "Al153": [0.1, 2.2, 1.24], "O226": [0.87, 2.42, -0.52], "Al171": [-0.15, -1.24, -2.6], "O235": [2.86, 0.11, 0.03], "Al141": [-0.02, -2.86, 1.06], "Zn6": [-0.72, 0.16, 3.11], "O121": [1.96, 1.83, 1.61], "O183": [1.74, -2.4, 1.19], "O118": [1.47, -0.41, -2.9], "O211": [-1.48, -2.34, -1.98], "O216": [-2.52, -0.4, 2.55], "O245": [-0.63, 2.15, 2.94], "O242": [-2.0, 2.52, -1.79], "O237": [0.56, 2.16, -3.18], "O234": [-0.95, -0.7, -4.13], "Zn3": [-2.54, -2.64, 2.39]}, "top, those over 0.1 Å from the start": {"H254": [0.0, 0.0, 0.0], "O231": [0.26, 0.14, 1.13], "O117": [-0.51, 0.04, -1.18], "Al147": [-2.1, -0.27, 0.67], "Al156": [-0.34, 1.77, -1.64], "Al162": [2.02, -0.11, 1.43], "Al171": [-0.16, -1.19, -2.48]}, "end, those over 0.1 Å from the start": {"H254": [-0.01, -0.55, 1.08], "O231": [0.49, 0.25, 1.57], "O117": [-0.81, 0.15, -1.62], "Al147": [-1.75, -0.18, -0.16], "O190": [-1.65, 1.53, 0.44], "Al162": [2.23, 0.22, 1.62], "O126": [-0.82, -1.42, 0.61], "Al153": [0.18, 2.26, 1.23], "O235": [3.05, 0.21, 0.11], "Zn6": [-0.84, 0.18, 3.1], "O121": [2.09, 2.04, 1.59], "O183": [1.81, -2.58, 1.26], "O216": [-2.49, -0.67, 2.86], "O242": [-1.96, 2.63, -1.81], "O234": [-0.96, -0.76, -4.22], "Zn3": [-2.61, -2.59, 2.63]}}, "run_times": ["r²SCAN relaxation in our DFT code (253 atoms): 73 s on 16 vCPUs (AMD EPYC).", "r²SCAN single point with a search for lower states in our DFT code, 4 runs (253 to 254 atoms): 106 to 355 s each on 16 vCPUs (AMD EPYC, Intel Xeon).", "sketches of the reaction's routes from a model of springs: 5 s on 2 vCPUs (AMD EPYC).", "searches for saddles and their ends with a learned potential, and not DFT (254 atoms): 17 s on one shared H100.", "r²SCAN single point in our DFT code, 2 runs (254 atoms): 38 to 114 s each on 16 vCPUs (AMD EPYC, Intel Xeon).", "r²SCAN relaxation of a reaction's end in our DFT code, 4 runs (254 atoms): 87 to 178 s each on 16 vCPUs (AMD EPYC, Intel Xeon).", "search of the reaction's routes with the learned potential PET-MAD (254 atoms): 975 s on 16 vCPUs (AMD EPYC).", "r²SCAN elastic band in our DFT code (254 atoms): 1,316 s on 16 vCPUs (Intel Xeon).", "HSE06 relaxation in our DFT code (253 atoms): 286 s on 16 vCPUs (AMD EPYC).", "HSE06 single point with a search for lower states in our DFT code (253 atoms): 45 s on one H200.", "HSE06 relaxation of a reaction's end in our DFT code, 2 runs (254 atoms): 298 to 935 s each on 16 vCPUs (AMD EPYC, Intel Xeon).", "HSE06 elastic band in our DFT code (254 atoms): 3,004 s on 32 vCPUs (Intel Xeon).", "HSE06 single point with a search for lower states in our DFT code, 3 runs (254 atoms): 622 to 1,221 s each on 32 vCPUs (AMD EPYC, Intel Xeon).", "HISS single point with a search for lower states in our DFT code, 3 runs (254 atoms): 670 to 968 s each on 32 vCPUs (AMD EPYC, Intel Xeon).", "HISS single point with a search for lower states in our DFT code (253 atoms): 56 s on one H200.", "r²SCAN displacements of hydrogen in our DFT code, 3 runs (254 atoms): 123 to 309 s each on 16 vCPUs (AMD EPYC, Intel Xeon)."]}